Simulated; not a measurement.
{"formula": "K2CoP4O12", "space_group": "Cc", "property": "orbital make-up of the electronic states", "method": {"name": "r²SCAN+U (U = 2.3 eV on Co), with Löwdin's projections of the states", "program": "our DFT code", "known_error": "In our tests on eleven compounds of Cr to Ni, VASP's U, which acts on other orbitals than our DFT code's, gave the d states 1 to 9 points more of the valence edge, in one made the lowest empty state another band's, and moved the d states' centre up by up to 0.4 eV and the anion's p down by up to 0.6 in the five where those were compared, while another choice of orbitals often changes a share by 10 to 60% of itself."}, "notes": ["Our DFT code projects the states on free atoms' orbitals, made orthogonal by Löwdin's method, and our own script averages over energy, so counts and shares are approximate.", "A shell's centre is the mean energy of the middle 80% of its filled states, over all its element's atoms, and its marks are the means around their 10% and 90% points. Its count includes its share of the bonds, so a formally empty shell has one too.", "Energies are from the valence-band top, and states are counted down to −12 eV, or −17 for K 3p. A shell may have gaps between its marks, so its centre is a mean and needn't be a level. Weight in a distant band can pull a mark far out, and the centre too.", "The U lowers the filled states of the shell that it acts on and raises the empty ones, so these figures depend on its size.", "The shares of the highest filled and the lowest empty state are means over any states that are degenerate with them. Those within 0.3 eV can differ, since a flatter band nearby can outweigh that state.", "The rest of the states lies in shells that aren't named, such as most elements' outer s, or in no orbital, as between the atoms. Most metals' empty p shells aren't projected on, so their neighbours' counts and shares take in part of that weight.", "The remaining notes are on the crystal's structure and ground state.", "In our tests on oxides, the gap in r²SCAN with a U missed measured ones by 0.5 eV on average, and was about as often too wide as too narrow.", "r²SCAN+U can choose the wrong magnetic order, or give one to a crystal that really has none."], "caution": "Some of these results are doubtful; see the notes after them.", "structure": {"cell": {"a": 11.153, "b": 12.596, "c": 7.635, "beta": 103.28}, "sites": [["K", "4a", 0, 0.1259, 0], ["K", "4a", 0.2036, 0.3653, 0.8429], ["Co", "4a", 0.371, 0.1545, 0.1748], ["P", "4a", 0.0344, 0.1597, 0.4956], ["P", "4a", 0.1892, 0.3108, 0.3463], ["P", "4a", 0.2626, 0.0752, 0.7612], ["P", "4a", 0.4814, 0.0782, 0.6055], ["O", "4a", 0.0041, 0.2364, 0.6284], ["O", "4a", 0.0867, 0.2204, 0.3428], ["O", "4a", 0.1038, 0.4098, 0.2634], ["O", "4a", 0.1508, 0.0902, 0.5912], ["O", "4a", 0.2433, 0.1437, 0.9122], ["O", "4a", 0.2568, 0.3396, 0.5294], ["O", "4a", 0.2608, 0.2796, 0.2105], ["O", "4a", 0.2747, 0.0421, 0.2838], ["O", "4a", 0.3762, 0.125, 0.6943], ["O", "4a", 0.4412, 0.4164, 0.8989], ["O", "4a", 0.4694, 0.0387, 0.0789], ["O", "4a", 0.4905, 0.1504, 0.4536]], "relaxed_in": "r²SCAN+U (U = 2.3 eV on Co)", "starting_structure": "a calculated one from the Materials Project"}, "values": {"filled_shells": {"K 3p": {"electrons_per_atom": 6.0, "centre_eV": -11.58, "lower_mark_eV": -11.9, "upper_mark_eV": -11.3}, "Co 3d": {"electrons_per_atom": 7.2, "centre_eV": -2.11, "lower_mark_eV": -5.1, "upper_mark_eV": -0.1}, "P 3p": {"electrons_per_atom": 1.1, "centre_eV": -6.37, "lower_mark_eV": -10.6, "upper_mark_eV": -2.6}, "O 2p": {"electrons_per_atom": 5.0, "centre_eV": -3.69, "lower_mark_eV": -7.7, "upper_mark_eV": -1.4}}, "shares_within_0.3_eV_of_the_valence_band_top_percent": {"Co 3d": 82, "O 2p": 16, "P 3p": 1, "the rest": 2}, "shares_within_0.3_eV_of_the_conduction_band_bottom_percent": {"Co 3d": 95, "O 2p": 2, "P 3p": 1, "the rest": 2}, "shares_of_the_highest_filled_state_percent": {"Co 3d": 76, "O 2p": 23, "the rest": 1}, "shares_of_the_lowest_empty_state_percent": {"Co 3d": 95, "O 2p": 2, "P 3p": 1, "the rest": 2}, "other_spins_edge_below_the_valence_band_top_eV": 0.57, "other_spins_edge_above_the_conduction_band_bottom_eV": 1.11, "top_and_bottom_have_opposite_spins": false}, "ground_state": {"method": "r²SCAN+U", "program": "our DFT code", "energy_above_hull_meV_per_atom": 5, "magnetic_order": "ferromagnetic", "kind_of_order_is_decided_in_this_method": false}, "notes_on_the_results": {"notes": ["What a shell has below the lowest energy that is counted, as in the 2s bands of N, O and F, is left out, so its count can be short. That limit may run through a band here, so the marks and centres of P 3p may depend on it.", "The highest energy at which K 3p holds most of the states is −11.18 eV, with no empty range between that and the next filled states.", "The remaining notes are on the crystal's structure and ground state.", "The magnetic order is undecided, since the lowest states are too close to rank with confidence.", "The gap depends on the order: in r²SCAN+U and on the same k-points, another state, with opposed spins and no net moment, has a gap that is 0.10 eV wider.", "The electrons with a U may settle in several states, and this is the lowest that a search found in this cell."]}, "run_times": {"this_property": ["Our DFT code, r²SCAN+U single point with density of states (38 atoms, 36 k-points, 392-point k-mesh for the density of states, spin-polarised): 7.5 min on 16 vCPUs (AMD EPYC)."]}}